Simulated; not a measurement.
{"formula": "Ca2GeS3", "space_group": "Immm", "property": "refractive index and optical absorption", "method": {"name": "r²SCAN by independent particles, moved to HSE06's gap, without excitons, local fields, phonons or spin–orbit coupling", "program": "dft", "known_error": "In our tests on 54 crystals with direct gaps over 1.2 eV, it missed the refractive index measured below the gap by 3% on average, while Abbe numbers were about a quarter too high, and absorption near the edge was often only half the measured."}, "notes": ["The onsets share the error of HSE06's gap. In our tests on 150 semiconductors to which it gave 1 to 4 eV, HSE06 missed the measured gap by 0.3 eV on average, and was up to about 1 eV too narrow in ionic ones.", "Coordinates of k are in the reciprocal axes of the conventional cell.", "The remaining notes are on the crystal's structure and ground state.", "The gap in r²SCAN is typically 20 to 30% too narrow, by our tests."], "structure": {"cell": {"a": 3.977, "b": 5.61, "c": 11.949}, "sites": [["Ca", "4i", 0, 0, 0.3341], ["Ge", "2a", 0, 0, 0], ["S", "2d", 0.5, 0, 0.5], ["S", "4j", 0.5, 0, 0.1624]], "relaxed_in": "r²SCAN", "starting_structure": "a calculated one from the Alexandria database"}, "values": {"refractive_index_at_long_wavelengths": 2.77, "electronic_permittivity": 7.69, "refractive_index_at_589_nm": 3.39, "refractive_index_at_589_nm_by_polarisation": {"along a": 2.84, "along b": 4.32, "along c": 2.78}, "birefringence_at_long_wavelengths": 0.495, "birefringence_at_589_nm": 1.539, "abbe_number": null, "onset_of_direct_absorption_at_1_per_μm_eV": 2.34, "onset_above_band_gap_eV": 0.16, "onset_of_direct_absorption_at_10_per_μm_eV": 2.35, "direct_absorption_at_589_nm_per_μm": 0, "efficiency_of_an_ideal_solar_cell_0.5_μm_thick_by_direct_absorption_percent": 14.5}, "ground_state": {"method": "r²SCAN", "program": "dft", "energy_above_hull_meV_per_atom": 107, "magnetic_order": "none"}, "notes_on_the_results": {"notes": ["Every transition is moved up by 0.41 eV, which makes the least direct gap 2.34 eV, as in HSE06. The band gap in HSE06 is 2.18 eV, and without phonons nothing is absorbed between the two.", "The transition across r²SCAN's least direct gap, at the zone-boundary point k = (0.5, 0.5, 0), is allowed: its Kane energy 2|p|²/m is 7.02 eV, as a mean over polarisations (0.32 along a, 21 along b and 0.00 along c).", "Some polarisation reaches 1 per μm at 2.34 eV, and at 2.48 eV all of them do, a spread of 0.14 eV. By axis, it is first reached at 2.48 eV along a, 2.34 eV along b and 2.43 eV along c.", "Up to 9 eV, the mean ε₂, smoothed, has peaks of 12 at 2.5 eV and 14 at 5.2 eV.", "The mean index doesn't rise from 656 nm to 486, where it is 3.16 and 3.08, so it has no Abbe number.", "Sunlight (AM1.5G) offers 11.0 mA/cm² above the band gap of 2.18 eV, of which a film 500 nm thick on a mirror, with no reflection at its front, absorbs 8.4 by direct transitions. With only the radiative loss of a perfect absorber with that gap, a film's efficiency would be 14.5%."]}, "run_times": {"this_property": ["HSE06 single point with band energies (6 atoms, 72 k-points, bands at 6 k-points): 20 s on 16 vCPUs (AMD EPYC).", "r²SCAN single point with independent-particle optics, 2 runs (6 atoms, 128 k-points): 9 s (1 k-point for the optics, 21 empty bands) and 57 s (36 empty bands) on 4 vCPUs (AMD EPYC).", "Together these used 9.7 vCPU-minutes."]}}